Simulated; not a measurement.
{"formula": "MgAl2H8", "space_group": "P-3m1", "property": "infrared spectrum", "method": {"name": "r²SCAN+rVV10, from the harmonic vibrations at Γ and the Born charges, with the response to a field in r²SCAN", "program": "dft", "known_error": "In our tests of r²SCAN on 200 measured infrared and Raman lines of 41 crystals, half of the frequencies were within 1.6% and nine in ten within 7%, soft ones worst, but no intensity was compared with a measurement."}, "notes": ["By symmetry, the optical modes are 4A1g + 5Eg, seen in Raman spectra alone; 4A2u + 5Eu, seen in infrared spectra alone; and A1u + A2g, seen in neither.", "Only a few kinds of bond are examined in naming a mode's motion, so it may also stretch others.", "The lines are at their harmonic, transverse frequencies, and a negative one is imaginary. Stability away from Γ wasn't calculated. Intensities are areas, averaged over directions and for a mole of the formula as it's written. A relative one has the largest as 100, and is null where symmetry forbids the line. Brackets give the direction of the field that is absorbed. Only the main shares of the kinetic energy are given.", "The remaining notes are on the crystal's structure and ground state.", "The gap in r²SCAN+rVV10 is typically 20 to 30% too narrow, by our tests."], "structure": {"cell": {"a": 5.203, "c": 5.719}, "sites": [["Mg", "1a", 0, 0, 0], ["Al", "2d", "1/3", "2/3", 0.3024], ["H", "2d", "1/3", "2/3", 0.582], ["H", "6i", 0.1675, 0.8325, 0.1959]], "relaxed_in": "r²SCAN+rVV10", "starting_structure": "a calculated one from the Materials Project"}, "values": {"infrared_active_lines": 9, "strongest_line_cm-1": null, "as_calculated_for_the_unstable_structure": {"strongest_line_cm-1": 1961, "its_intensity_km_per_mol": 5954, "total_intensity_km_per_mol": 15223, "highest_polar_longitudinal_frequency_cm-1": 2104, "lines": [{"frequency_cm-1": -74, "symmetry": "Eg", "relative_intensity": null, "raman_active": true, "kinetic_energy": "H 60%, Al 40%"}, {"frequency_cm-1": 175, "symmetry": "A2g", "relative_intensity": null, "raman_active": false, "kinetic_energy": "H 100%", "motion": "turns AlH₄ groups"}, {"frequency_cm-1": 234, "symmetry": "A1g", "relative_intensity": null, "raman_active": true, "kinetic_energy": "Al 93%", "motion": "shifts AlH₄ groups"}, {"frequency_cm-1": 255, "symmetry": "Eg", "relative_intensity": null, "raman_active": true, "kinetic_energy": "Al 51%, H 49%"}, {"frequency_cm-1": 272, "symmetry": "Eu (⊥ c)", "relative_intensity": 10, "raman_active": false, "kinetic_energy": "Mg 66%, Al 20%"}, {"frequency_cm-1": 302, "symmetry": "A2u (∥ c)", "relative_intensity": 0, "raman_active": false, "kinetic_energy": "Mg 70%, Al 28%"}, {"frequency_cm-1": 344, "symmetry": "Eu (⊥ c)", "relative_intensity": 10, "raman_active": false, "kinetic_energy": "H 96%", "motion": "turns AlH₄ groups"}, {"frequency_cm-1": 361, "symmetry": "A1u", "relative_intensity": null, "raman_active": false, "kinetic_energy": "H 100%", "motion": "turns AlH₄ groups"}, {"frequency_cm-1": 591, "symmetry": "Eu (⊥ c)", "relative_intensity": 65, "raman_active": false, "kinetic_energy": "H 84%", "motion": "bends AlH₄ groups"}, {"frequency_cm-1": 632, "symmetry": "A2u (∥ c)", "relative_intensity": 32, "raman_active": false, "kinetic_energy": "H 94%", "motion": "bends AlH₄ groups"}, {"frequency_cm-1": 710, "symmetry": "Eu (⊥ c)", "relative_intensity": 1, "raman_active": false, "kinetic_energy": "H 99%", "motion": "bends AlH₄ groups"}, {"frequency_cm-1": 727, "symmetry": "Eg", "relative_intensity": null, "raman_active": true, "kinetic_energy": "H 98%", "motion": "bends AlH₄ groups"}, {"frequency_cm-1": 743, "symmetry": "Eg", "relative_intensity": null, "raman_active": true, "kinetic_energy": "H 95%", "motion": "bends AlH₄ groups"}, {"frequency_cm-1": 781, "symmetry": "A1g", "relative_intensity": null, "raman_active": true, "kinetic_energy": "H 97%", "motion": "bends AlH₄ groups"}, {"frequency_cm-1": 1846, "symmetry": "A1g", "relative_intensity": null, "raman_active": true, "kinetic_energy": "H 97%", "motion": "stretches Al–H antisymmetrically"}, {"frequency_cm-1": 1853, "symmetry": "A2u (∥ c)", "relative_intensity": 20, "raman_active": false, "kinetic_energy": "H 96%", "motion": "stretches Al–H antisymmetrically"}, {"frequency_cm-1": 1919, "symmetry": "Eg", "relative_intensity": null, "raman_active": true, "kinetic_energy": "H 98%", "motion": "stretches Al–H antisymmetrically"}, {"frequency_cm-1": 1961, "symmetry": "Eu (⊥ c)", "relative_intensity": 100, "raman_active": false, "kinetic_energy": "H 98%", "motion": "stretches Al–H antisymmetrically"}, {"frequency_cm-1": 2060, "symmetry": "A2u (∥ c)", "relative_intensity": 18, "raman_active": false, "kinetic_energy": "H 99%", "motion": "stretches Al–H symmetrically"}, {"frequency_cm-1": 2123, "symmetry": "A1g", "relative_intensity": null, "raman_active": true, "kinetic_energy": "H 99%", "motion": "stretches Al–H"}]}}, "ground_state": {"method": "r²SCAN+rVV10", "program": "dft", "energy_above_hull_meV_per_atom": 56, "magnetic_order": "none"}, "notes_on_the_results": {"notes": ["No line or strength counts as a value, since the structure is unstable.", "The Born charges, as means over directions and each element's atoms, are 2.13 for Mg, 1.86 for Al and −0.73 for H. A line's dipole needn't follow from the mean Born charges, since their principal values run from −1.17 to −0.53 for H.", "An imaginary frequency means that in r²SCAN+rVV10 the crystal would distort along that vibration. Moving the atoms along the vibration at 74i cm⁻¹ would lower the space group to C2/m, or further, depending on how its components are combined."]}, "run_times": {"this_property": ["r²SCAN+rVV10 finite-difference Γ-point phonons with their ground state (11 atoms, 100 k-points): 18 s on 16 vCPUs (AMD EPYC).", "r²SCAN DFPT permittivity and Born charges with their ground state (11 atoms, 100 k-points, further k-points of its own for the field's response): 8 s on 16 vCPUs (AMD EPYC).", "Together these used 6.9 vCPU-minutes."]}}